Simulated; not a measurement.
{"formula": "Cu2Mg7O9", "space_group": "P-1", "property": "surface energy and band edges", "of": {"face": "(1 2 -2)", "termination": "Cu2Mg7O9, with Cu2Mg7O9 at 2.05 Å beneath it as cut"}, "method": {"name": "r²SCAN on a slab, with HSE06 for the band edges that are marked so", "program": "dft", "known_error": "Magnets with a gap are untested, and on ten faces of other crystals ionisation energies were on average 0.8 eV too low in r²SCAN and 0.4 eV off in HSE06, and up to 1.7 and 1.1 too low."}, "notes": ["The slab was started in the crystal's magnetic order, and no other was tried at the face.", "The band edges are the crystal's own, and leave out the face's states in the gap.", "The moments are sizes, for each element's outermost atoms, however deep those lie. Each is within a sphere whose radius is about 0.4 of its atom's shortest bond, so a change in that bond at the face changes the value by that alone.", "The cut breaks 17.0 Mg–O (2.04 to 2.13 Å) and 4.9 Cu–O (1.99 to 2.00 Å) bonds per nm², for the two new faces together.", "The slab's atoms weren't shaken in DFT, so any distortion that orders the orbitals at the face may have been missed. In our tests with a U on six faces whose ions have a choice of orbitals, shaking lowered two surface energies, by 12 and 23%.", "The slab is bare and stoichiometric. A learned potential (PET-OMat) chose its cut and starting positions, from which r²SCAN relaxed it, with its middle held. A reconstruction may have been missed.", "The remaining notes are on the crystal's structure and ground state.", "r²SCAN can choose the wrong magnetic order, or give one to a crystal that really has none."], "caution": "The crystal's structure or ground state is in some doubt; see the notes after the results.", "values": {"surface_energy_J_per_m2": 1.12, "ionisation_energy_eV": 4.03, "electron_affinity_eV": 2.93, "ionisation_energy_hse06_eV": 5.33, "electron_affinity_hse06_eV": 1.73, "gap_at_face_eV": 0.45, "empty_surface_states_below_conduction_bottom_eV": 0.64, "tensile_surface_stress_averaged_over_directions_N_per_m": 5.1, "outer_atoms_move_out_from_slab_middle_A": {"O": 0.05, "Mg": 0.0, "Cu": 0.07}, "moment_within_spheres_of_topmost_atoms_μB": {"Cu": 0.61}, "their_moment_within_spheres_in_the_crystal_μB": {"Cu": 0.63}}, "structure": {"cell": {"a": 3.015, "b": 7.309, "c": 7.769, "alpha": 90.78, "beta": 98.83, "gamma": 93.35}, "sites": [["Cu", "2i", 0.1089, 0.6661, 0.2222], ["Mg", "1a", 0, 0, 0], ["Mg", "2i", 0.2341, 0.3334, 0.4474], ["Mg", "2i", 0.337, 0.0022, 0.6701], ["Mg", "2i", 0.4321, 0.6674, 0.8875], ["O", "1c", 0, 0.5, 0], ["O", "2i", 0.122, 0.1654, 0.2243], ["O", "2i", 0.2166, 0.8338, 0.442], ["O", "2i", 0.2824, 0.5081, 0.6632], ["O", "2i", 0.4987, 0.838, 0.1052]], "relaxed_in": "r²SCAN", "starting_structure": "a calculated one from the Alexandria database", "slab": {"atoms": 180, "thickness_A": 20.5, "surface_cell": {"a": 9.07, "b": 9.74, "gamma": 111.6}}}, "ground_state": {"method": "r²SCAN", "program": "dft", "energy_above_hull_meV_per_atom": 47, "magnetic_order": "antiferromagnetic"}, "notes_on_the_results": {"notes": ["The remaining notes are on the crystal's structure and ground state.", "The crystal's relaxation began in space group C2/m with 18 atoms in the primitive cell, and didn't keep that symmetry.", "Against the structure on which the magnetic orders were first compared, the lowest one's relaxation strains the crystal by up to 4.7% and shifts atoms by up to 0.16 Å.", "Without a U, the gap in r²SCAN of a compound with moments on an open d shell can be several times too narrow."]}, "run_times": {"this_property": ["The learned potential PET-OMat, first guess at the structure, which DFT may not use (36 atoms): 14 s on 4 vCPUs (AMD EPYC).", "The learned potential PET-OMat, screening and relaxations of candidate slabs, 6 runs: from 14 s (at most 96 atoms) to 10 min (at most 200 atoms, 15 faces) on 16 vCPUs (AMD EPYC), summing to 17 min.", "r²SCAN relaxation in a fixed cell, 6 runs (spin-polarised, cell with vacuum): from 1.9 min (108 atoms, 4 k-points, 5 steps) to 15 min (180 atoms, 9 k-points, 4 steps) on 16 vCPUs, summing to 34 min.", "r²SCAN single point, 12 runs (spin-polarised): from 39 s (36 atoms, 66 k-points) to 27 min (288 atoms, 10 k-points, cell with vacuum) on 16 vCPUs, summing to 69 min.", "r²SCAN single point with band energies, 3 runs (spin-polarised, cell with vacuum): from 14 min (180 atoms, 12 k-points, bands at 14 k-points) to 27 min (288 atoms, 6 k-points, bands at 14 k-points) on 16 vCPUs, summing to 56 min.", "r²SCAN single point with band energies (18 atoms, 48 k-points, bands at 1 k-point, spin-polarised): 14 s on 4 vCPUs (AMD EPYC).", "HSE06 single point with band energies (18 atoms, 48 k-points, bands at 4 k-points, spin-polarised): 79 s on 16 vCPUs (AMD EPYC).", "HSE06 single point, 2 runs (spin-polarised, cell with vacuum): 4.3 min (108 atoms, 4 k-points) and 6.7 min (180 atoms, 2 k-points) on 16 vCPUs (AMD EPYC).", "HSE06 single point (180 atoms, 3 k-points, spin-polarised, cell with vacuum): 7.4 min on 32 vCPUs (AMD EPYC).", "Together these used 54 vCPU-hours.", "These runs were for 3 cuts of its faces together."]}}